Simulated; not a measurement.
{"formula": "YBi2O4Br", "space_group": "P4/mmm", "property": "band gap under pressure", "method": {"name": "r²SCAN, from cells of slightly less and more volume with the shape and atoms relaxed, at 0 K", "program": "dft", "known_error": "In our tests of r²SCAN on nine mostly stiff crystals without moments, the gap's dE/d ln V was on average 1.0 eV from the measured one and its dE/dP 7 meV per GPa, though a soft crystal's error per GPa can be many times that."}, "notes": ["The slopes leave out spin–orbit coupling, which can change them.", "The remaining notes are on the crystal's structure and ground state.", "The gap in r²SCAN is typically 20 to 30% too narrow, by our tests.", "With spin–orbit coupling a gap in r²SCAN is usually too narrow, so it needn't be nearer the real one than the gap without."], "structure": {"cell": {"a": 3.879, "c": 9.26}, "sites": [["Y", "1a", 0, 0, 0], ["Bi", "2h", 0.5, 0.5, 0.2679], ["O", "4i", 0, 0.5, 0.1488], ["Br", "1b", 0, 0, 0.5]], "relaxed_in": "r²SCAN", "starting_structure": "a measured one from the Crystallography Open Database"}, "values": {"gap_slope_with_pressure_meV_per_GPa": -36.7, "gap_slope_with_log_volume_eV": 2.44, "least_direct_gap_slope_with_log_volume_eV": 1.71, "hydrostatic_bulk_modulus_GPa": 66.5}, "ground_state": {"method": "r²SCAN", "program": "dft", "energy_above_hull_meV_per_atom": 0, "band_gap_eV": 1.81, "band_gap_with_spin_orbit_eV": 1.59, "magnetic_order": "none"}, "notes_on_the_results": {"notes": ["With 2% less and more volume (steps of 0.02 in ln V), and the shape and atoms relaxed, the pressure changes by +1.40 and −1.26 GPa, which is a bulk modulus of 66.5 GPa. Each 1% of volume changes a by 0.17% and c by 0.66%.", "The r²SCAN gap changes by −50 meV when squeezed and by +47 meV when stretched, so dE/d ln V is 2.44 eV and dE/dP is −36.7 meV per GPa.", "The least direct gap changes by −36 meV when squeezed and by +32 meV when stretched, so its dE/d ln V is 1.71 eV and its dE/dP is −25.8 meV per GPa."]}, "run_times": {"this_property": ["r²SCAN relaxation in a fixed cell, 5 runs (8 atoms, 256 k-points): from 12 s (1 step) to 39 s (4 steps) on 4 vCPUs (AMD EPYC), summing to 1.8 min.", "r²SCAN single point with band energies, 3 runs (8 atoms, bands at 24 k-points): from 9 s to 10 s (both of those: 72 k-points) on 4 vCPUs (AMD EPYC), summing to 28 s.", "Together these used 9.2 vCPU-minutes."]}}